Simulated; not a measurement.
{"formula": "YTl3", "space_group": "Pm-3m", "property": "orbital make-up of the electronic states", "method": {"name": "r²SCAN, with Löwdin's projections of the states", "program": "our DFT code", "known_error": "In our tests on 61 crystals, our DFT code and VASP agreed within 0.05 eV on a centre and 1 point on a share nine times in ten, but another choice of orbitals often changes a share by 10 to 60% of itself, and typically moves a centre by 0.1 eV, or by 0.3 for an early metal's d and 0.7 for a metal's p."}, "notes": ["Our DFT code projects the states on free atoms' orbitals, made orthogonal by Löwdin's method, and our own script averages over energy, so counts and shares are approximate.", "A shell's centre is the mean energy of the middle 80% of its filled states, over all its element's atoms, and its marks are the means around their 10% and 90% points. Its count includes its share of the bonds, so a formally empty shell has one too.", "Energies are from the Fermi level, and states are counted down to −17 eV. A shell may have gaps between its marks, so its centre is a mean and needn't be a level. Weight in a distant band can pull a mark far out, and the centre too.", "Densities of states are of both spins, and are converged to about 5%, except beside narrow peaks and in dips. Those at the Fermi level are averaged over about 0.1 eV, so beside a steep edge they take in its tail.", "The rest of the states lies in shells that aren't named, such as most elements' outer s, or in no orbital, as between the atoms. Most metals' empty p shells aren't projected on, so their neighbours' counts and shares take in part of that weight.", "The d shell of Y is wide enough to take in part of the neighbours' states, so its weight in the filled states and at the Fermi level can be too high.", "These states are calculated without spin–orbit coupling, which would split Tl 6p."], "caution": "The crystal's structure or ground state is in some doubt; see the notes after the results.", "values": {"filled_shells": {"Y 4d": {"electrons_per_atom": 2.1, "centre_eV": -2.08, "lower_mark_eV": -7.3, "upper_mark_eV": -0.2}, "Tl 6s": {"electrons_per_atom": 1.4, "centre_eV": -6.3, "lower_mark_eV": -9.1, "upper_mark_eV": -2.8}, "Tl 6p": {"electrons_per_atom": 1.8, "centre_eV": -2.87, "lower_mark_eV": -8.1, "upper_mark_eV": -0.5}}, "states_at_the_fermi_level_per_eV_per_atom": 0.49, "mean_states_per_eV_per_atom_in_ranges_from_the_fermi_level": {"−1.5 to 0 eV": 0.61, "−0.3 to 0 eV": 0.61, "0 to 0.3 eV": 0.32, "0 to 1.5 eV": 0.42}, "shares_at_the_fermi_level_percent": {"Tl 6p": 48, "Y 4d": 37, "Tl 6s": 11, "the rest": 4}, "states_at_the_fermi_level_per_eV_per_atom_of_its_element": {"Y 4d": 0.72, "Tl 6s": 0.074, "Tl 6p": 0.31}}, "structure": {"cell": {"a": 4.732}, "sites": [["Y", "1a", 0, 0, 0], ["Tl", "3c", 0, 0.5, 0.5]], "relaxed_in": "r²SCAN", "starting_structure": "a measured one from the Crystallography Open Database"}, "ground_state": {"method": "r²SCAN", "program": "our DFT code", "energy_above_hull_meV_per_atom": 0, "magnetic_order": "none"}, "notes_on_the_results": {"notes": ["Within 1.5 eV of the Fermi level the density of states, per eV and atom and averaged over about 0.1 eV, is highest (0.71) at −1.00 eV. It stays above half of that from −2.23 to +0.13 eV. Within 1.5 eV of the Fermi level it is lowest (0.22) at +0.25 eV.", "The remaining notes are on the crystal's structure and ground state.", "Learned potentials relaxed some other structures of this formula and put them higher, and DFT didn't calculate them, so one may still be lower.", "Spin–orbit coupling takes the ground state's density of states at the Fermi level from 0.49 to 0.60 per eV per atom."]}, "run_times": {"this_property": ["Our DFT code, r²SCAN single point with density of states (4 atoms, 8×8×8 k-mesh, 14×14×14 k-mesh for the density of states): 11 s on 4 vCPUs (AMD EPYC)."]}}